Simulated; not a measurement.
{"fragment": "Rh(CH3C(O)CHC(CH2)O)(acac)", "formula": "RhC10H13O4", "abbreviations": {"acac": "acetylacetonate, C5H7O2"}, "face": "MnP-type RhSi(011)", "about": "Part of a network of reactions for the thermal atomic layer deposition of RhSi on itself. The slab was cut from the crystal at rev-vdW-DF2's lattice (a = 5.570, b = 3.107, c = 6.393 Å), and is 7.0 Å thick, with its lowest 50% of atoms held and Si outermost. In rev-vdW-DF2 it had the lowest surface energy of 38 endings of 9 low-index faces that aren't polar, each in its smallest cell, at chemical potentials midway between those of the film's equilibria with its two neighbouring solids. In rev-vdW-DF2's tests of this slab with Cl, CO and an adatom, a finer k-mesh than the energies' moved an energy of adsorption by up to 0.02 eV (1.2%), and more held layers by 0.05 eV (3.8%), where the percentages are of those energies' mean size. The film is taken to be this form of the crystal, though it may grow in another, or be amorphous.", "method": "Plane-wave PAW DFT. rev-vdW-DF2 made the structures and vibrations, from starts that learned potentials proposed, and r²SCAN+rVV10, optB88-vdW and RPBE are single points on those structures. optB88-vdW is close kin to rev-vdW-DF2, so their agreement shows little, and RPBE has no dispersion, so it binds large fragments too weakly. A star marks what is adsorbed. Each fragment is alone in its cell on a clean face, where a film that grows is crowded and rough. Energies are electronic, with no zero-point energy unless they say so. The slab is Rh48Si48, with its lowest 48 atoms held, in a cell of 1.58 nm² by 25 Å, with a dipole correction. Its k-mesh is 2×2 shifted for structures and 2×2 shifted for energies, which are extrapolated from a Gaussian smearing of 0.2 eV. Each energy had a search for lower electronic states. rev-vdW-DF2's also tested for a magnet, and the other methods have spin only where it found one. Free molecules and solids were relaxed in rev-vdW-DF2 too, in cells and meshes of their own, and each method has one cutoff for them and the slab. Atoms count as bonded within 1.22 times the sum of their covalent radii plus 0.1 Å, and hollows of different stacking aren't told apart. Wavenumbers are with the slab held still, so by the reduced mass the stretch of a bond to one of its atoms is too low, by up to about half where that atom is much the lighter.", "search": "The learned potential PET-MAD relaxed 112 starts, which were made by docking it at random sites. It then tried 96 changes to the lowest. Another learned potential relaxed 144 more starts. DFT relaxed 5 of the proposed structures. Its state came from none of those searches' starts, but from a second search or a saddle's descent.", "known_errors": ["Against 9 binding energies of H, O and small molecules on Ru, Rh and Ir, derived from measurements, the mean absolute error was 0.33 eV (29% of the mean size) in rev-vdW-DF2, 0.49 (43%) in r²SCAN+rVV10, 0.33 (29%) in optB88-vdW and 0.29 (25%) in RPBE. In rev-vdW-DF2, all of them were too strong. RPBE's error is mostly that of NH₃ and two alkanes, which it binds too weakly or not at all. In rev-vdW-DF2, 7 differences between them of over 0.2 eV (0.61 on average) were 25% off, and 100% had the right sign. So rev-vdW-DF2 missed our pass mark (0.2 eV and 25%, with differences under 50% off and 85% right in sign). Trends between faces are barely tested. No measured case had a halogen, a precursor or a large ligand, or was on Mo or a compound.", "In all 26 whole reactions that were checked against tabulated enthalpies (of metal halides, carbonyls and RuO₄), all four methods put the way from the gaseous precursor to the film too far uphill, by a mean 1.6 to 1.9 eV a molecule (47% to 57% of the mean size). Their spread doesn't show this error, and how it's shared among the steps is unknown.", "A random 75 early fragments were searched again, about three times as hard and from another seed. In rev-vdW-DF2 that found a state over 0.1 eV lower (3% of a mean formation energy) in 6 of them, by at most 0.8 eV. The larger ones among them had had about 50 to 65 starts on PET-MAD, where later ones have 112."], "first_starts_that_became_something_else_on_PET-MAD": {"Rh(CH3C(O)CHC(CH2)O)* + acac*": 2}, "formation_energy_eV": {"reaction": "Rh(solid) + 10 CH4(g) + 4 H2O(g) → Rh(CH3C(O)CHC(CH2)O)(acac)* + 17.5 H2(g)", "rev-vdW-DF2": 8.51, "r²SCAN+rVV10": 9.42, "optB88-vdW": 8.02, "RPBE": 12.86, "range": "4.84 eV, 50% of their mean size (1.40 eV without RPBE)", "signs": "agree"}, "in_rev-vdW-DF2": {"bonded": "Rh to 4 Rh and 2 Si; C to 1 Si (×2); O to 1 Si (×2); C to 1 Rh", "bonds_to_the_slab_Å": {"Rh1–Si(s)": [2.25, 2.43], "Rh1–Rh(s)": [2.75, 2.81, 2.95, 3.04], "C2–Si(s)": [1.98], "O14–Si(s)": [1.75], "C19–Rh(s)": [2.3], "O20–Si(s)": [1.69], "C21–Si(s)": [2.0]}, "own_bonds_Å": {"C2–C5": 1.48, "Rh1–O6": 2.16, "C5–O6": 1.28, "C5–C7": 1.44, "C7–C9": 1.38, "C9–C10": 1.49, "C9–O14": 1.35, "C15–C19": 1.51, "C19–O20": 1.4, "C19–C21": 1.53, "C21–C23": 1.47, "C23–C24": 1.51, "Rh1–O28": 2.17, "C23–O28": 1.25}, "bader_charge_e": -2.93, "bader_charges_e": {"Rh1": -0.13, "C2": -0.57, "C5": 0.81, "O6": -1.09, "C7": -0.06, "C9": 0.58, "C10": 0.02, "O14": -1.33, "C15": 0.03, "C19": 0.44, "O20": -1.29, "C21": -0.51, "C23": 0.88, "C24": -0.01, "O28": -1.13}, "work_function_eV": {"clean": 4.84, "with_it": 4.33}, "d_band_centre_of_the_bonded_atoms_when_clean_eV": -2.07, "largest_move_of_a_slab_atom_Å": 0.28, "poses_and_their_eV_above_it_on_the_structures_mesh": [["Rh to 4 Rh and 2 Si; C to 1 Si (×2); O to 1 Si (×2); C to 1 Rh", 0.0], ["Rh to 4 Rh and 2 Si; C to 1 Si; O to 1 Si (×2)", 0.25], ["Rh to 4 Rh and 2 Si; C to 1 Si; O to 1 Si (×2)", 0.29], ["Rh to 4 Rh and 2 Si; C to 1 Rh; O to 1 Si (×2)", 0.39], ["Rh to 4 Rh and 2 Si; C to 1 Si (×2); O to 1 Si (×2); C to 1 Rh and 1 Si", 0.67]], "structure_Å": "Rh1 0.00 0.00 0.97; C2 0.02 4.09 2.17; H3 -0.97 4.03 2.65; H4 0.61 4.93 2.57; C5 0.71 2.79 2.24; O6 0.00 1.73 2.26; C7 2.15 2.74 2.12; H8 2.63 3.63 1.67; C9 2.96 1.68 2.46; C10 2.62 0.59 3.41; H11 2.56 -0.37 2.87; H12 3.44 0.50 4.14; H13 1.66 0.76 3.92; O14 4.19 1.58 1.93; C15 -5.67 1.22 2.39; H16 -6.51 0.53 2.26; H17 -5.43 1.27 3.48; H18 -5.97 2.22 2.05; C19 -4.43 0.74 1.67; O20 -3.39 1.68 1.76; C21 -4.05 -0.70 2.01; H22 -4.85 -1.19 2.59; C23 -2.72 -1.15 2.43; C24 -2.60 -2.56 2.97; H25 -1.98 -2.55 3.87; H26 -2.08 -3.17 2.21; H27 -3.58 -3.02 3.18; O28 -1.67 -0.48 2.27; Si(s) -0.05 0.02 -1.46; Rh(s) -2.36 -0.25 -0.93; Rh(s) 2.00 1.17 -0.85; Rh(s) -0.66 2.21 -0.64; Rh(s) -0.33 -2.25 -0.58; Si(s) 1.80 -1.10 0.22; Si(s) -0.40 4.48 0.27; Si(s) 4.24 1.56 0.18; Rh(s) -5.00 0.69 -0.56; Si(s) -2.91 1.90 0.15; Si(s) -4.24 -1.44 0.16"}, "run_times": ["a search for a fragment's poses with the learned potential PET-MAD (124 atoms): 1,345 s on 16 vCPUs (AMD EPYC).", "relaxations with a learned potential, and not DFT (124 atoms): 30 s on one shared H100.", "rev-vdW-DF2 relaxation of a slab, 6 runs (96 to 124 atoms): 34 to 590 s each on 16 vCPUs (AMD EPYC, AMD EPYC 9755).", "rev-vdW-DF2 single point on a slab, with a search for lower electronic states, 3 runs (96 to 124 atoms): 30 to 746 s each on 16 vCPUs (AMD EPYC, AMD EPYC 9755).", "r²SCAN+rVV10 single point on a slab, with a search for lower electronic states, 2 runs (96 to 124 atoms): 138 to 425 s each on 16 vCPUs (AMD EPYC, AMD EPYC 9755).", "optB88-vdW single point on a slab, with a search for lower electronic states, 2 runs (96 to 124 atoms): 26 to 128 s each on 16 vCPUs (AMD EPYC, AMD EPYC 9755).", "RPBE single point on a slab, with a search for lower electronic states, 2 runs (96 to 124 atoms): 19 to 80 s each on 16 vCPUs (AMD EPYC, AMD EPYC 9755).", "rev-vdW-DF2 force constants of an adsorbate by finite differences in the DFT code, 5 runs (124 atoms): 1,764 to 2,212 s each on 16 vCPUs (AMD EPYC 9755, Intel Xeon Platinum 8488C)."]}